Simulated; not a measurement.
{"material": "amorphous SiO₂/largely crystalline HfO₂ with an oxide layer of 75% Rb and 25% U", "family": "dipole layers between amorphous silica and largely crystalline hafnia", "design": {"dopant": "Rb", "codopant": "U", "share": 25}, "added_cations_1e14_per_cm2": {"Rb": 5.44, "U": 1.81}, "method": "Learned potentials made this structure. NEP89 quenched the two films, and PET-MAD relaxed them, and then, with every mass set to 25 u, melted the middle of the stack at 5000 K, held it at 3200 K for 4.5 ps, cooled it to 1400 K in 9 ps and then to 100 K, and relaxed it. r²SCAN at 500 eV (PAW, Γ point, dipole correction) then relaxed it for up to 12 steps, towards 0.12 eV/Å. Atoms tagged 0 stayed where the potentials put them, and those tagged 2 moved as one body. The undoped stacks' and crystalline oxides' values were calculated beforehand in the DFT code, with the same PAW files. A threshold shift is the vacuum step of a blank, which is the same stack with a layer of HfO₂, less this stack's.", "check_against_measurements": "This method missed its check: for six elements, differences between mean shifts were 0.32 V off, where 0.25 was allowed and predicting no change gives 0.44. That supports a large change's direction, and not its size. The other quantities are unchecked. No measured shift was compared for Rb. No measured shift was compared for U.", "limits": "There is no silicon channel, gate metal or fixed charge, and the layer was put at the interface by hand. The potentials have no explicit long-range electrostatics. PET-MAD's energies favour large dipoles more than r²SCAN's do, so it probably exaggerates differences between layers. The slab's free faces can set its gap. The melt's height is fixed by an assumed volume for each oxide, which the added thickness mostly repeats.", "note": "This is one small glass. Its step scatters from glass to glass by 0.6 to 1.2 V, depending on the layer, so only the mean of many is a prediction. A state's shares are as the DFT code divides it among the atoms, and another division would give other shares.", "zero_of_the_shifts": "The blank only adds HfO₂ to HfO₂, which should shift nothing, yet its vacuum step lies 0.26 ± 0.05 V from that of the stack with no layer, for an unknown cause. So the zero of these shifts is unsure by about that much, and those from the blank were mostly more negative than the measured ones.", "threshold_shift_of_all_cells_V": {"mean": -1.321, "standard_error": 0.109, "cells": 113, "mean_from_the_stack_with_no_layer": -1.048}, "r2SCAN": {"vacuum_step_hafnia_less_silica_eV": -1.687, "slab_gap_eV": 0.599, "highest_filled_state_shares": {"Si": 0.05, "O": 0.93, "Hf": 0.0, "Rb": 0.01, "U": 0.0}, "lowest_empty_state_shares": {"Si": 0.0, "O": 0.08, "Hf": 0.0, "Rb": 0.0, "U": 0.91}, "threshold_shift_V": 0.446, "largest_force_left_eV_per_angstrom": 0.57, "dopants": {"Rb": {"effective_coordination_number": 5.05, "oxygen_bond_angstrom": 2.874, "share_of_its_oxygens_on_Si": 0.65, "share_of_its_oxygens_on_Hf": 0.35}, "U": {"effective_coordination_number": 4.24, "oxygen_bond_angstrom": 1.987, "share_of_its_oxygens_on_Si": 0.3, "share_of_its_oxygens_on_Hf": 0.6}}, "Si_O_Si_bridges": 43, "oxygens_on_one_Si": 10, "O_O_bonds": 0}, "structure_from_the_learned_potentials": {"cell_angstrom": [10.5, 10.5, 30.0], "elements": "Si Si O O O O Si Si O Si Si Si O O Si O O O O O Si Si Si O Si Si O O Si Si O Si O O O O O Si Si O O O O O O O O O O O Si O Si O O O Si O O O Si O O O O O O O O Si Si O O O O O Hf Hf Hf O O O Hf O O O O O Hf O Hf O Hf O O O O Hf O O Hf O Hf Hf Hf O O Hf Hf O Hf O O O O O Hf O O O O O Hf Hf Hf O Hf O Hf O O O O O O Hf O O O O O Hf O Hf O O O Rb U Rb Rb O O O U O O Rb Rb O Rb", "tags": "11101110100010000010101010011111000100001110011001001010010111100110010111211111121212222121212112221222111211222212111221212112221111222222112111111111111111111", "positions_angstrom": [[0.475, 0.726, 10.434], [8.291, 0.915, 9.378], [1.758, 5.673, 9.605], [2.651, 1.291, 7.354], [4.274, 1.72, 15.92], [9.589, 6.749, 10.243], [4.761, 7.48, 14.42], [8.625, 1.405, 6.244], [6.274, 7.12, 14.926], [2.862, 2.906, 7.284], [1.826, 6.92, 8.637], [10.411, 3.842, 6.195], [4.773, 7.103, 12.842], [6.499, 3.457, 7.518], [7.624, 4.631, 7.562], [4.256, 3.054, 6.363], [7.015, 5.874, 6.738], [8.949, 10.359, 5.822], [8.851, 8.257, 12.565], [7.37, 8.236, 5.696], [4.55, 3.047, 14.98], [3.783, 0.12, 7.392], [2.834, 4.582, 10.044], [3.461, 9.398, 6.36], [8.472, 7.376, 11.349], [7.291, 8.768, 8.902], [8.755, 1.414, 7.888], [7.966, 5.744, 11.638], [7.034, 7.536, 16.299], [8.884, 5.278, 10.33], [6.088, 8.648, 17.074], [3.554, 6.902, 11.746], [2.096, 7.242, 5.491], [6.136, 8.044, 8.012], [7.091, 1.838, 5.758], [5.232, 4.262, 15.952], [9.135, 4.276, 7.108], [0.604, 6.722, 5.978], [6.324, 7.329, 6.549], [3.176, 3.6, 8.743], [0.746, 2.051, 9.462], [0.298, 1.729, 11.773], [7.882, 1.978, 10.437], [7.843, 4.937, 9.126], [9.776, 2.42, 5.613], [7.354, 8.071, 10.351], [1.575, 8.367, 9.273], [1.421, 3.504, 6.778], [3.222, 7.095, 7.814], [9.956, 4.137, 10.711], [3.409, 7.758, 6.336], [8.639, 8.682, 7.943], [3.802, 5.088, 16.03], [4.869, 7.239, 5.827], [3.686, 8.295, 10.834], [10.0, 7.893, 5.714], [8.78, 8.806, 6.295], [1.824, 10.355, 10.714], [7.026, 10.352, 9.15], [3.759, 6.505, 15.266], [0.592, 3.016, 10.785], [3.204, 5.213, 17.502], [2.043, 3.67, 11.14], [5.224, 0.85, 7.167], [3.758, 9.966, 8.852], [8.395, 8.322, 15.891], [3.962, 5.512, 10.795], [0.204, 5.249, 5.358], [0.657, 6.54, 7.596], [2.76, 9.257, 9.926], [5.748, 2.313, 6.646], [9.621, 0.006, 9.964], [0.914, 4.565, 18.896], [3.828, 2.457, 20.082], [7.902, 2.502, 24.637], [6.613, 0.227, 15.488], [7.476, 5.906, 19.24], [4.918, 4.104, 20.505], [2.233, 9.452, 19.198], [8.072, 2.185, 16.94], [3.422, 10.192, 17.596], [2.652, 6.007, 24.63], [10.097, 7.719, 20.499], [10.343, 2.505, 24.58], [0.906, 7.811, 18.797], [7.904, 6.001, 24.632], [2.645, 9.506, 24.634], [10.297, 7.758, 22.623], [9.048, 7.754, 24.209], [3.73, 9.72, 20.511], [6.461, 9.502, 23.109], [8.555, 1.342, 19.825], [9.049, 0.751, 24.212], [1.013, 6.111, 20.937], [7.574, 4.249, 22.82], [6.23, 9.619, 21.004], [0.573, 2.525, 20.951], [3.795, 0.754, 24.21], [5.047, 0.752, 22.625], [7.576, 0.75, 22.823], [10.277, 0.688, 20.489], [5.048, 7.752, 22.623], [3.795, 7.755, 24.206], [3.798, 4.254, 24.211], [7.46, 9.426, 19.383], [1.035, 9.393, 20.971], [8.806, 7.697, 18.798], [1.212, 6.007, 23.103], [4.764, 7.655, 20.5], [6.177, 5.899, 20.971], [6.462, 6.001, 23.108], [7.575, 7.754, 22.821], [5.047, 4.253, 22.626], [10.299, 0.754, 22.624], [0.905, 0.418, 18.885], [10.344, 6.006, 24.577], [2.215, 6.059, 19.016], [6.273, 2.478, 20.969], [3.683, 5.74, 20.397], [2.325, 7.758, 22.815], [2.327, 0.757, 22.818], [8.983, 9.436, 20.677], [6.461, 2.5, 23.11], [7.41, 2.528, 18.759], [1.209, 9.507, 23.104], [6.064, 0.64, 18.752], [4.949, 0.858, 20.51], [10.339, 9.507, 24.579], [1.212, 2.506, 23.106], [2.65, 2.506, 24.635], [8.65, 4.072, 19.216], [6.341, 7.715, 19.343], [8.953, 6.048, 20.707], [0.297, 6.475, 16.19], [5.086, 9.502, 24.577], [9.049, 4.251, 24.207], [5.092, 2.502, 24.583], [5.094, 6.006, 24.583], [7.897, 9.503, 24.642], [2.326, 4.256, 22.82], [3.437, 7.764, 18.97], [10.26, 4.369, 20.445], [10.298, 4.252, 22.621], [10.071, 7.924, 17.036], [0.142, 9.673, 16.193], [3.072, 3.898, 15.099], [9.216, 1.0, 14.398], [5.984, 3.606, 11.193], [8.865, 0.328, 16.04], [0.853, 5.062, 13.816], [2.023, 2.487, 17.54], [6.123, 4.225, 18.91], [8.549, 10.17, 17.788], [4.4, 9.016, 14.805], [5.013, 10.346, 16.463], [5.33, 2.767, 13.669], [7.335, 6.228, 17.191], [7.708, 4.427, 14.839], [6.957, 10.446, 12.423], [2.154, 6.792, 12.414], [0.82, 8.994, 13.386]]}, "structure_after_r2SCAN": {"cell_angstrom": [10.5, 10.5, 30.0], "elements": "Si Si O O O O Si Si O Si Si Si O O Si O O O O O Si Si Si O Si Si O O Si Si O Si O O O O O Si Si O O O O O O O O O O O Si O Si O O O Si O O O Si O O O O O O O O Si Si O O O O O Hf Hf Hf O O O Hf O O O O O Hf O Hf O Hf O O O O Hf O O Hf O Hf Hf Hf O O Hf Hf O Hf O O O O O Hf O O O O O Hf Hf Hf O Hf O Hf O O O O O O Hf O O O O O Hf O Hf O O O Rb U Rb Rb O O O U O O Rb Rb O Rb", "tags": "11101110100010000010101010011111000100001110011001001010010111100110010111211111121212222121212112221222111211222212111221212112221111222222112111111111111111111", "positions_angstrom": [[0.484, 0.738, 10.407], [8.29, 0.921, 9.377], [1.752, 5.672, 9.606], [2.651, 1.291, 7.354], [4.312, 0.622, 15.696], [9.595, 6.739, 10.265], [4.741, 6.584, 14.374], [8.625, 1.405, 6.244], [6.202, 6.134, 14.914], [2.862, 2.906, 7.284], [1.826, 6.92, 8.637], [10.411, 3.842, 6.195], [4.86, 6.826, 12.771], [6.499, 3.457, 7.518], [7.624, 4.631, 7.562], [4.256, 3.054, 6.363], [7.015, 5.874, 6.738], [8.949, 10.359, 5.822], [8.87, 8.209, 12.6], [7.37, 8.236, 5.696], [4.503, 1.905, 14.674], [3.783, 0.12, 7.392], [2.828, 4.571, 10.016], [3.461, 9.398, 6.36], [8.466, 7.347, 11.37], [7.291, 8.768, 8.902], [8.755, 1.414, 7.888], [7.935, 5.737, 11.622], [7.082, 6.374, 16.249], [8.87, 5.274, 10.338], [6.396, 7.637, 17.093], [3.603, 6.818, 11.702], [2.096, 7.242, 5.491], [6.136, 8.044, 8.012], [7.091, 1.838, 5.758], [5.251, 3.141, 15.568], [9.135, 4.276, 7.108], [0.604, 6.722, 5.978], [6.324, 7.329, 6.549], [3.176, 3.6, 8.743], [0.745, 2.068, 9.444], [0.312, 1.727, 11.76], [7.9, 1.985, 10.444], [7.843, 4.937, 9.126], [9.776, 2.42, 5.613], [7.381, 8.078, 10.356], [1.587, 8.354, 9.305], [1.421, 3.504, 6.778], [3.222, 7.095, 7.814], [9.945, 4.133, 10.741], [3.409, 7.758, 6.336], [8.639, 8.682, 7.943], [3.832, 3.978, 15.662], [4.869, 7.239, 5.827], [3.692, 8.278, 10.872], [10.0, 7.893, 5.714], [8.78, 8.806, 6.295], [1.841, 10.368, 10.69], [7.026, 10.352, 9.15], [3.754, 5.341, 14.785], [0.588, 3.02, 10.772], [3.296, 4.146, 17.148], [2.043, 3.67, 11.13], [5.224, 0.85, 7.167], [3.758, 9.966, 8.852], [8.556, 6.849, 15.754], [3.998, 5.473, 10.716], [0.204, 5.249, 5.358], [0.657, 6.54, 7.596], [2.782, 9.247, 9.933], [5.748, 2.313, 6.646], [9.634, 0.009, 9.95], [0.933, 3.375, 18.685], [3.798, 1.241, 19.96], [7.872, 1.348, 24.474], [6.603, -0.876, 15.324], [7.415, 4.724, 19.141], [4.803, 2.945, 20.338], [2.261, 8.358, 19.136], [8.051, 0.974, 16.886], [3.562, 9.255, 17.656], [2.623, 4.852, 24.467], [10.065, 6.55, 20.376], [10.314, 1.35, 24.416], [0.857, 6.852, 18.756], [7.874, 4.846, 24.469], [2.616, 8.351, 24.471], [10.268, 6.603, 22.46], [9.019, 6.599, 24.046], [3.775, 8.475, 20.451], [6.432, 8.347, 22.946], [8.544, 0.121, 19.648], [9.02, -0.404, 24.048], [0.987, 4.964, 20.734], [7.545, 3.094, 22.657], [6.324, 8.575, 20.828], [0.561, 1.378, 20.786], [3.766, -0.401, 24.046], [5.018, -0.402, 22.462], [7.547, -0.405, 22.66], [10.278, -0.47, 20.33], [5.019, 6.597, 22.46], [3.766, 6.6, 24.043], [3.769, 3.1, 24.048], [7.436, 8.248, 19.169], [1.044, 8.305, 20.853], [8.791, 6.496, 18.61], [1.183, 4.852, 22.94], [4.634, 6.371, 20.316], [6.087, 4.689, 20.831], [6.432, 4.846, 22.945], [7.546, 6.599, 22.658], [5.018, 3.098, 22.463], [10.27, -0.401, 22.461], [0.904, -0.726, 18.71], [10.315, 4.851, 24.414], [2.058, 4.995, 18.456], [6.267, 1.306, 20.778], [3.606, 4.549, 19.99], [2.296, 6.603, 22.652], [2.298, -0.398, 22.655], [9.002, 8.269, 20.452], [6.432, 1.345, 22.946], [7.386, 1.389, 18.744], [1.18, 8.352, 22.941], [6.09, -0.499, 18.565], [4.956, -0.343, 20.376], [10.31, 8.352, 24.416], [1.183, 1.351, 22.943], [2.621, 1.351, 24.472], [8.649, 2.91, 19.077], [6.295, 6.538, 19.295], [8.914, 4.885, 20.563], [0.845, 5.414, 16.697], [5.057, 8.347, 24.414], [9.02, 3.096, 24.044], [5.063, 1.347, 24.42], [5.065, 4.851, 24.42], [7.868, 8.348, 24.479], [2.297, 3.101, 22.657], [3.38, 6.671, 18.728], [10.305, 3.235, 20.27], [10.269, 3.097, 22.458], [10.153, 6.908, 16.991], [0.142, 8.593, 15.926], [3.042, 2.778, 14.796], [9.36, 0.338, 14.5], [6.004, 3.56, 11.36], [8.898, -0.728, 15.896], [1.014, 4.815, 13.782], [2.064, 1.335, 17.332], [6.075, 3.048, 18.783], [8.698, 8.915, 17.574], [4.267, 7.937, 15.139], [5.114, 9.333, 16.482], [5.219, 1.631, 13.328], [7.194, 5.017, 17.11], [7.949, 3.002, 15.108], [6.804, 10.254, 12.232], [2.233, 6.68, 12.433], [0.936, 8.945, 13.132]]}, "run_times": ["melt and quench of 2 cells with the learned potential PET-MAD, 64 runs (161 atoms): 2,244 to 7,553 s each on 4 vCPUs (AMD EPYC, Intel Xeon).", "r²SCAN relaxation, 122 runs (161 atoms): 326 to 2,683 s each on 16 vCPUs (AMD EPYC, Intel Xeon).", "HSE06 single point, 2 runs (161 atoms): 611 to 837 s each on 16 vCPUs (AMD EPYC)."]}